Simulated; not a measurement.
{"formula": "VCrMnRu", "space_group": "F-43m", "property": "magnetic ground state among collinear orders", "method": {"name": "r²SCAN", "program": "dft", "known_error": "On metals of V to Ni other than oxides and halides in our tests, it told rightly whether a magnet has a net moment or is an antiferromagnet in 82 of 96, made strong magnets' net moments 14% too large on average, and gave moments to 13 of 22 that have no magnetic order. Its competing phases and elements may have used any of our builds. Put on one zero, their energies agreed within 0.13 meV per atom in nine of ten, but about one magnetic run in fifty ended in another state."}, "notes": ["The moments are spins alone, and a site's is that within a sphere whose radius is about 0.4 of its atom's shortest bond.", "The polarisation is averaged over about 0.1 eV.", "Moments that are too large can reverse the polarisation's sign, as they do in iron.", "r²SCAN puts the magnetic metals Cr, Fe and Co too low in energy beside many of their compounds, so one that has been made can seem unstable, most of all where that element is among its competing phases.", "In our tests r²SCAN made most magnetic metals' net moments too large, a few by over half. A weak moment can be several times too large, and even a large one may not be real."], "caution": "Some of these results are doubtful; see the notes after them.", "structure": {"cell": {"a": 5.996}, "sites": [["V", "4a", 0, 0, 0], ["Cr", "4c", 0.25, 0.25, 0.25], ["Mn", "4b", 0.5, 0.5, 0.5], ["Ru", "4d", 0.75, 0.75, 0.75]], "relaxed_in": "r²SCAN", "starting_structure": "a calculated one from the Alexandria database"}, "values": {"magnetic_order": "ferrimagnetic", "kind_of_order_is_decided_in_this_method": true, "net_moment_μB_per_formula_unit": 2.02, "magnetisation_T": 0.44, "site_moments_μB": {"V": 1.12, "Cr": -2.64, "Mn": 3.59}, "spin_polarisation_at_fermi_level_percent": 44, "list_of_orders": [{"order": "the ground state's order (spins opposed in all of the Cr–Mn pairs at 2.60 Å, none of the Cr–Cr pairs at 4.24 Å and none of the Mn–Mn pairs at 4.24 Å)", "energy_meV_per_magnetic_atom": 0}, {"order": "spins opposed in half of the Cr–Mn pairs at 2.60 Å, none of the Cr–Cr pairs at 4.24 Å and 2/3 of the Mn–Mn pairs at 4.24 Å", "energy_meV_per_magnetic_atom": 196}, {"order": "spins opposed in 3/4 of the Cr–Mn pairs at 2.60 Å, half of the Cr–Cr pairs at 4.24 Å and half of the Mn–Mn pairs at 4.24 Å", "energy_meV_per_magnetic_atom": 200}]}, "ground_state": {"method": "r²SCAN", "program": "dft", "energy_above_hull_meV_per_atom": 10}, "notes_on_the_results": {"notes": ["By their coarse meshes of k-points, the list's energies can be several meV off.", "Spins are opposed in all of the Cr–Mn pairs at 2.60 Å and in all of the Cr–V pairs at 2.60 Å.", "This is the lowest state found from eight collinear starts. The list's distances and energies, per V or Cr or Mn atom, are from rougher runs with fewer k-points, on the structure relaxed from parallel spins. Some spins of a parallel start turned over by themselves, so there is no relaxed parallel state to compare with. The list leaves out further states, from +262 up."]}}